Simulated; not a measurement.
{"fragment": "CHC", "formula": "C2H", "covered_by": "Si*, 12 in the cell, or 10.4 a nm²", "face": "NiSi(111)", "about": "Part of a network of reactions for the thermal atomic layer deposition of NiSi on itself. The slab was cut from the crystal at rev-vdW-DF2's lattice (a = 5.156, b = 3.364, c = 5.600 Å), and is 8.2 Å thick, with its lowest 57% of atoms held and Ni and Si outermost. In rev-vdW-DF2 it had the lowest surface energy, by only 1 to 3%, of 39 endings of 9 low-index faces that aren't polar, each in its smallest cell, at chemical potentials midway between those of the film's equilibria with its two neighbouring solids. In rev-vdW-DF2's tests of this slab with Cl, CO and an adatom, a finer k-mesh than the energies' moved an energy of adsorption by up to 0.01 eV (0.8%), a wider cell (where the site was the same) by 0.009 eV (0.7%), and more held layers by 0.03 eV (2.3%), where the percentages are of those energies' mean size.", "method": "Plane-wave PAW DFT in our DFT code. rev-vdW-DF2 made the structures and vibrations, from starts that learned potentials proposed, and r²SCAN+rVV10, optB88-vdW and RPBE are single points on those structures. optB88-vdW is close kin to rev-vdW-DF2, so their agreement shows little. RPBE has no dispersion, so it binds large fragments too weakly, to the slab and to each other. A star marks what is adsorbed. Energies are electronic, with no zero-point energy unless they say so. PET-MAD ran with D3 dispersion. The slab is Ni42Si48, with its lowest 51 atoms held, in a cell of 1.16 nm² by 25 Å, with a dipole correction. Its k-mesh is 2×2 shifted for structures and 3×3 shifted for energies, which are extrapolated from a Gaussian smearing of 0.2 eV. Each energy had a search for lower electronic states. rev-vdW-DF2's also tested for a magnet, and the other methods have spin only where it found one. In a bond or a structure the slab's atoms are marked (s) and the layer's (l), and z is from the slab's highest atom under the layer alone. Atoms count as bonded within 1.22 times the sum of their covalent radii plus 0.1 Å, and hollows of different stacking aren't told apart. Wavenumbers are with the slab held still, so by the reduced mass the stretch of a bond to one of its atoms is too low, by up to about half where that atom is much the lighter. The layer is held still too, so the stretch of a heavy atom's bond to one of its light atoms can be several times too low. The layer serves as the surface. Its atoms stay near their places in the lowest arrangement found in which all touch the slab, and none of the slab's moves by over about 1.8 Å. Each energy is taken against that layer alone. Whatever the equation names is added to the whole layer. Whether such a layer would form, or last at a process's temperature, isn't tested here.", "the_layer_alone_in_rev-vdW-DF2": {"copies_by_their_bonds": {"Si to 1 Ni and 2 Si": 4, "Si to 2 Si": 4, "Si to 2 Ni and 1 Si": 1, "Si to 1 Ni and 1 Si": 1, "Si to 1 Si": 1, "Si to 1 Ni and 3 Si": 1}, "contacts_of_bonding_length_between_copies": {"Si–Si": 14}}, "known_errors": ["Against 9 binding energies of H, O and small molecules on Ru, Rh and Ir, derived from measurements, the mean absolute error was 0.33 eV (29% of the mean size) in rev-vdW-DF2, 0.49 (43%) in r²SCAN+rVV10, 0.33 (29%) in optB88-vdW and 0.29 (25%) in RPBE. In rev-vdW-DF2, all of them were too strong. RPBE's error is mostly that of NH₃ and two alkanes, which it binds too weakly or not at all. In rev-vdW-DF2, 7 differences between them of over 0.2 eV (0.61 on average) were 25% off, and 100% had the right sign. So rev-vdW-DF2 missed our pass mark (0.2 eV and 25%, with differences under 50% off and 85% right in sign). Trends between faces are barely tested. No measured case had a halogen, a precursor or a large ligand, or was on Mo or a compound.", "That check is of clean faces. Among spectators only two values were checked, water's binding among O on Ru and CO's barrier to burning among O on Rh (with 0.44 of a layer, against the measured 0.5), and the mean absolute error was 0.18 eV (20% of the mean size) in rev-vdW-DF2, 0.33 (37%) in r²SCAN+rVV10, 0.18 (21%) in optB88-vdW and 0.27 (30%) in RPBE. These are too few for a pass.", "A lower arrangement may exist. A fragment that is no step's reactant has seldom had such a start.", "Of 161 random states and tops on covered faces, a search twice as long from another seed found one lower by over 0.1 eV for 29 (18%), by 1.12 eV at most, and only a higher one for 25. It found one for 1 of the 2 that had none.", "In 14 random cases with no spin in the narrower cells, VASP's r²SCAN+rVV10 gave the saddles' heights over their two ends within 0.008 eV of this program's on average (1.0% of their mean size), and 0.04 eV at worst."], "search": "The learned potential PET-MAD relaxed 40 starts, and then 16 changes to the lowest. Another learned potential relaxed the lowest again, with more starts. DFT relaxed 3 of the proposed structures.", "reaction": "2 CH4(g) → CHC* + 3.5 H2(g)", "its_energy_eV": {"covered": {"rev-vdW-DF2": 2.79, "r²SCAN+rVV10": 2.95, "optB88-vdW": 2.79, "RPBE": 3.52, "range": "0.73 eV, 24% of their mean size (0.16 eV without RPBE)", "signs": "agree"}, "clean": {"rev-vdW-DF2": 3.0, "r²SCAN+rVV10": 3.21, "optB88-vdW": 3.02, "RPBE": 3.65}}, "rise_from_the_clean_face_eV": {"rev-vdW-DF2": -0.21, "r²SCAN+rVV10": -0.27, "optB88-vdW": -0.23, "RPBE": -0.13, "range": "0.14 eV, 67% of their mean size (0.06 eV without RPBE)", "signs": "agree"}, "in_rev-vdW-DF2": {"bonded": "C to 2 Si; C to 1 Ni and 1 Si", "bonded_on_the_clean_face": "C to 1 Ni and 2 Si; C to 1 Ni and 1 Si", "bonds_to_the_slab_Å": {"C1–Si(l)": [1.88], "C1–Si(s)": [1.89], "C2–Si(l)": [1.88], "C2–Ni(s)": [2.18]}, "own_bonds_Å": {"C1–C2": 1.4, "C2–H3": 1.1}, "bader_charge_e": -2.08, "bader_charges_e": {"C1": -1.37, "C2": -0.75, "H3": 0.04}, "work_function_eV": {"the_layer_alone": 4.71, "with_it": 4.58}, "wavenumbers_cm-1": "245 348 433 572 673 806 1154 1277 2972", "structure_Å": "C1 0.00 0.00 1.36; C2 0.86 -0.99 1.84; H3 0.46 -1.77 2.50; Si(s) 0.46 0.99 -0.19; Si(l) -1.83 0.17 1.78; Ni(s) 1.04 -1.30 -0.31; Si(l) 2.71 -0.87 1.48"}, "run_times": ["a search for a fragment's layers with the learned potential PET-MAD (111 atoms): 1,681 s on 16 vCPUs (AMD EPYC).", "anneals by molecular dynamics, and relaxations with a learned potential, and not DFT (102 atoms): 87 s on one shared H100.", "relaxations with a learned potential, and not DFT, 2 runs (102 to 105 atoms): 1 to 13 s each on one shared H100.", "rev-vdW-DF2 relaxation of a slab in our DFT code, 8 runs (102 to 105 atoms): 51 to 393 s each on 16 vCPUs (AMD EPYC, Intel Xeon).", "rev-vdW-DF2 single point on a slab in our DFT code, with a search for lower electronic states, 4 runs (102 to 105 atoms): 57 to 304 s each on 16 vCPUs (AMD EPYC, Intel Xeon).", "a search for a fragment's poses with the learned potential PET-MAD (105 atoms): 389 s on 16 vCPUs (Intel Xeon).", "r²SCAN+rVV10 single point on a slab in our DFT code, with a search for lower electronic states, 2 runs (102 to 105 atoms): 127 to 309 s each on 16 vCPUs (AMD EPYC, Intel Xeon).", "optB88-vdW single point on a slab in our DFT code, with a search for lower electronic states, 2 runs (102 to 105 atoms): 44 to 49 s each on 16 vCPUs (AMD EPYC).", "RPBE single point on a slab in our DFT code, with a search for lower electronic states, 2 runs (102 to 105 atoms): 35 to 49 s each on 16 vCPUs (AMD EPYC).", "rev-vdW-DF2 force constants of an adsorbate by finite differences in our DFT code (105 atoms): 535 s on 16 vCPUs (Intel Xeon)."]}